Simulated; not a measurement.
{"formula": "RuP3O9", "space_group": "P-1", "property": "orbital make-up of the electronic states", "method": {"name": "r²SCAN, with Löwdin's projections of the states", "program": "our DFT code", "known_error": "In our tests on 61 crystals, our DFT code and VASP agreed within 0.05 eV on a centre and 1 point on a share nine times in ten, but another choice of orbitals often changes a share by 10 to 60% of itself, and typically moves a centre by 0.1 eV, or by 0.3 for an early metal's d and 0.7 for a metal's p."}, "notes": ["Our DFT code projects the states on free atoms' orbitals, made orthogonal by Löwdin's method, and our own script averages over energy, so counts and shares are approximate.", "A shell's centre is the mean energy of the middle 80% of its filled states, over all its element's atoms, and its marks are the means around their 10% and 90% points. Its count includes its share of the bonds, so a formally empty shell has one too.", "Energies are from the valence-band top, and states are counted down to −12 eV. A shell may have gaps between its marks, so its centre is a mean and needn't be a level. Weight in a distant band can pull a mark far out, and the centre too.", "The shares of the highest filled and the lowest empty state are means over any states that are degenerate with them. Those within 0.3 eV can differ, since a flatter band nearby can outweigh that state.", "The rest of the states lies in shells that aren't named, such as most elements' outer s, or in no orbital, as between the atoms. Most metals' empty p shells aren't projected on, so their neighbours' counts and shares take in part of that weight.", "The remaining notes are on the crystal's structure and ground state.", "r²SCAN can choose the wrong magnetic order, or give one to a crystal that really has none."], "caution": "Some of these results are doubtful; see the notes after them.", "values": {"filled_shells": {"Ru 4d": {"electrons_per_atom": 6.2, "centre_eV": -2.24, "lower_mark_eV": -7.6, "upper_mark_eV": -0.2}, "P 3p": {"electrons_per_atom": 1.0, "centre_eV": -7.77, "lower_mark_eV": -11.0, "upper_mark_eV": -4.2}, "O 2p": {"electrons_per_atom": 4.7, "centre_eV": -5.47, "lower_mark_eV": -8.8, "upper_mark_eV": -3.3}}, "shares_within_0.3_eV_of_the_valence_band_top_percent": {"Ru 4d": 80, "O 2p": 16, "P 3p": 1, "the rest": 3}, "shares_within_0.3_eV_of_the_conduction_band_bottom_percent": {"Ru 4d": 81, "O 2p": 15, "P 3p": 2, "the rest": 2}, "shares_of_the_highest_filled_state_percent": {"Ru 4d": 75, "O 2p": 22, "P 3p": 1, "the rest": 2}, "shares_of_the_lowest_empty_state_percent": {"Ru 4d": 81, "O 2p": 13, "P 3p": 3, "the rest": 3}}, "structure": {"cell": {"a": 5.05, "b": 7.043, "c": 10.4, "alpha": 98.76, "beta": 92.14, "gamma": 91.88}, "sites": [["Ru", "1a", 0, 0, 0], ["Ru", "1g", 0, 0.5, 0.5], ["P", "2i", 0.2417, 0.3066, 0.2314], ["P", "2i", 0.473, 0.049, 0.8211], ["P", "2i", 0.4978, 0.3366, 0.6417], ["O", "2i", 0.0904, 0.2949, 0.3513], ["O", "2i", 0.0898, 0.2639, 0.1032], ["O", "2i", 0.1838, 0.0759, 0.8443], ["O", "2i", 0.2044, 0.362, 0.627], ["O", "2i", 0.3341, 0.877, 0.0696], ["O", "2i", 0.3393, 0.6625, 0.4746], ["O", "2i", 0.3833, 0.512, 0.2371], ["O", "2i", 0.4613, 0.86, 0.3057], ["O", "2i", 0.4887, 0.1717, 0.2321]], "relaxed_in": "r²SCAN", "starting_structure": "a calculated one from the Materials Project"}, "ground_state": {"method": "r²SCAN", "program": "our DFT code", "energy_above_hull_meV_per_atom": 0, "magnetic_order": "ferrimagnetic"}, "notes_on_the_results": {"notes": ["What a shell has below the lowest energy that is counted, as in the 2s bands of N, O and F, is left out, so its count can be short. That limit may run through a band here, so the marks and centres of P 3p may depend on it.", "The remaining notes are on the crystal's structure and ground state.", "Its opposed Ru moments are equal, as in an antiferromagnet, and it counts as ferrimagnetic only because no symmetry relates their sites.", "Without a U, the gap in r²SCAN of a compound with moments on an open d shell can be several times too narrow.", "The ground state leaves out spin–orbit coupling, which is strong on Ru, and can change or remove the moments, and with them the order and any gap."]}, "run_times": {"this_property": ["Our DFT code, r²SCAN single point with density of states (26 atoms, 90 k-points, 528-point k-mesh for the density of states, spin-polarised): 2.6 min on 16 vCPUs (AMD EPYC)."]}}